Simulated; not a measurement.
{"formula": "Nd4MgIr", "space_group": "F-43m", "property": "surface energy and work function", "of": {"face": "(1 0 0)", "terminations": ["2 Ir, with 2 Nd at 0.18 Å beneath it as cut", "2 Mg, with Nd at 0.24 Å beneath it as cut"]}, "method": {"name": "r²SCAN on a slab", "program": "our DFT code", "known_error": "In our r²SCAN tests, work functions were 0.2 eV too low on average and up to 0.7 (37 faces of 16 crystals), and five elements' mean surface energies within 21% of measurement; compounds' are untested."}, "notes": ["The surface stress is rough: in our test on one face of a metal, it went from 0.8 to 1.9 N/m with the mesh and the thickness.", "The slab's two sides differ, so its energy and stress are their means, and any pair of numbers is in the order of the terminations.", "The slab is bare and stoichiometric. A learned potential (PET-OMat) chose its cut and starting positions, from which r²SCAN relaxed it, with its middle held. A reconstruction may have been missed, and no other thickness was tried.", "The values leave out spin–orbit coupling.", "The remaining notes are on the crystal's structure and ground state.", "Nd is calculated as trivalent, with its 4f electrons held in the core, so their moment and levels are left out. Its PAW file is pslibrary's, regenerated with an added f projector that was set by agreement with VASP.", "The ground state's values with spin–orbit coupling are our DFT code's without it, plus the changes that VASP finds in r²SCAN, since our DFT code can't add it with our PAW files that hold 4f electrons in the core."], "values": {"mean_surface_energy_J_per_m2": 1.02, "work_function_eV": [3.22, 3.25], "mean_tensile_surface_stress_averaged_over_directions_N_per_m": 0.4, "outer_atoms_move_out_from_slab_middle_A": [{"Ir": -0.35}, {"Mg": -0.12}]}, "structure": {"cell": {"a": 14.161}, "sites": [["Nd", "16e", 0.0958, 0.0958, 0.0958], ["Nd", "24f", 0.3113, 0, 0], ["Nd", "24g", 0.5615, 0.25, 0.25], ["Mg", "16e", 0.3284, 0.3284, 0.3284], ["Ir", "16e", 0.8913, 0.8913, 0.8913]], "relaxed_in": "r²SCAN", "starting_structure": "a calculated one from the Materials Project", "slab": {"atoms": 48, "thickness_A": 14.2, "surface_cell": {"a": 10.01, "b": 10.01, "gamma": 90.0}}}, "ground_state": {"method": "r²SCAN", "program": "our DFT code", "energy_above_hull_meV_per_atom": 0, "magnetic_order_without_4f_moments": "none"}, "notes_on_the_results": {"notes": ["The cut breaks 18.0 Nd–Nd (3.60 to 3.81 Å), 12.0 Nd–Mg (3.44 to 3.66 Å) and 6.0 Nd–Ir (2.91 to 3.60 Å) bonds per nm², for the two new faces together.", "Another cut of this face gives 1.05 J/m², as the mean of its two sides."]}, "run_times": {"this_property": ["The learned potential PET-OMat, first guess at the structure, which DFT may not use (24 atoms): 13 s on 4 vCPUs (Intel Xeon).", "The learned potential PET-OMat, screening and relaxations of candidate slabs, 3 runs (at most 112 atoms): from 55 s (1 face) to 3.4 min (8 faces) on 16 vCPUs (AMD EPYC), summing to 5.9 min.", "Our DFT code, r²SCAN relaxation in a fixed cell, 5 runs (cell with vacuum): from 2.0 min (48 atoms, 16 k-points, 7 steps) to 13 min (96 atoms, 12 k-points, 8 steps) on 16 vCPUs (AMD EPYC), summing to 26 min.", "Our DFT code, r²SCAN single point, 10 runs: from 62 s (48 atoms, 36 k-points, cell with vacuum) to 9.6 min (96 atoms, 24 k-points, cell with vacuum) on 16 vCPUs, summing to 33 min.", "Together these used 17 vCPU-hours.", "These runs were for 5 cuts of its faces together."]}}